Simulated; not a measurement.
{"formula": "Sc4Ge2O", "space_group": "I4/mmm", "property": "Bader charges", "method": {"name": "r²SCAN, with Bader's analysis of the density", "program": "our DFT code", "known_error": "In our tests on over 100 crystals, our DFT code's and VASP's mean charges of an element differed by 0.01 e in the median, and by about 0.3 e at most, in perchlorates, where our DFT code's match a calculation with all the electrons."}, "notes": ["A Bader charge is not an oxidation state: in a salt it's usually smaller, and in an alloy it also counts how the atoms share the space.", "Our own script averages the atoms' charges, and gives any maximum of the density on a bond between two like atoms of a non-metal or metalloid to those atoms.", "Electrons between the atoms, as in an electride, count as an atom's unless the density has a maximum there.", "The remaining notes are on the crystal's structure and ground state.", "r²SCAN can give a metal moments that are too large, or that the real one lacks, and can choose the wrong order."], "structure": {"cell": {"a": 4.156, "c": 14.691}, "sites": [["Sc", "4c", 0, 0.5, 0], ["Sc", "4e", 0, 0, 0.1728], ["Ge", "4e", 0, 0, 0.3618], ["O", "2a", 0, 0, 0]], "relaxed_in": "r²SCAN", "starting_structure": "a calculated one from the Alexandria database"}, "values": {"mean_charges_e": {"Sc": 1.51, "Ge": -2.26, "O": -1.52}, "mean_basin_volumes_Å3": {"Sc": 11.9, "Ge": 33.9, "O": 11.6}}, "ground_state": {"method": "r²SCAN", "program": "our DFT code", "energy_above_hull_meV_per_atom": 99, "magnetic_order": "ferromagnetic"}, "run_times": {"this_property": ["Our DFT code, r²SCAN single point with Bader charges (7 atoms, 800 k-points, spin-polarised): 74 s on 4 vCPUs (AMD EPYC)."]}}